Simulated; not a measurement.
{"formula": "TiRhIrCu", "space_group": "F-43m", "property": "optical response and colour of a metal", "method": {"name": "r²SCAN", "program": "dft", "known_error": "In our tests on 21 metals, its reflectance near 633 nm missed the measured one by 4 percentage points in the median, but by 19 to 28 in copper, TiN and AuAl₂, and in an earlier test by 38 in VN."}, "notes": ["The spectrum is that of independent particles, without local fields or spin–orbit coupling. The free electrons' damping isn't calculated, but taken as 0.1 eV. The transitions between bands are smeared by 0.1 eV, and their lifetimes, which would smooth peaks and dips, are left out.", "A reflectance is a flat surface's at normal incidence, and the colour is that of its mirror reflection in daylight. They and ε are means over polarisations. The film is free-standing and has that mean ε, and the sunlight is AM1.5G. The sphere is far smaller than the wavelength, and a value for a range is a mean over photon energy. The dip is the lowest clear local minimum from 390 to 750 nm, and its place is only rough.", "r²SCAN puts the filled d bands of Cu too high, so any transitions from them begin too low, in a true metal by some tenths of an eV.", "The lowest plasmon is taken as the first energy at which ε₁ rises through zero with an ε₂ under 2, or under 5 if that zero is sharp. The strongest peak of energy loss can lie far higher. Over 8 eV ε₁ often grazes zero, so the plasmon can be many eV wide, and another zero could have counted. Its energy hasn't been tested against measurement."], "values": {"unscreened_plasma_energy_of_free_electrons_eV": 4.82, "lowest_plasmon_eV": 9.6, "interband_onset_eV": null, "reflectance_percent": {"450 nm": 64, "550 nm": 51, "633 nm": 57, "650 nm": 54}, "permittivity_at_633_nm": {"ε1": 13, "ε2": 32}, "dip_in_reflectance": {"wavelength_nm": 540, "reflectance_percent": 50}, "interband_ε2": {"0.5 eV": 83, "0.75 eV": 30, "1 eV": 17, "1.25 eV": 29, "1.5 eV": 43, "2 eV": 34, "3 eV": 24, "5 eV": 8.7}, "colour_CIELAB": {"L*": 79, "a*": 6, "b*": -6, "C*": 8}, "sunlight_absorbed_by_an_opaque_piece_percent": 40, "daylight_through_a_10_nm_film_percent": 16, "absorption_of_a_small_sphere_in_water_um2_per_um3": {"400 to 700 nm": 8.4, "700 to 1350 nm": 4.1}, "mean_interband_ε2_from_800_to_2500_nm": 34}, "structure": {"cell": {"a": 6.027}, "sites": [["Ti", "4a", 0, 0, 0], ["Rh", "4c", 0.25, 0.25, 0.25], ["Ir", "4d", 0.75, 0.75, 0.75], ["Cu", "4b", 0.5, 0.5, 0.5]], "relaxed_in": "r²SCAN", "starting_structure": "a calculated one from the Alexandria database"}, "ground_state": {"method": "r²SCAN", "program": "dft", "energy_above_hull_meV_per_atom": 76, "magnetic_order": "none"}, "notes_on_the_results": {"notes": ["The mean ε₁ first rises through zero at 1.02 eV, but with an ε₂ of 18 that is too damped to count as a plasmon. The lowest zero that is sharp, or has little loss, is the plasmon at 9.60 eV.", "Up to 8 eV, the mean ε₂ of the transitions between bands has local peaks of 45 at 1.4 eV, 37 at 2.6 eV and 35 at 3.2 eV. It is already over 1 at 0.3 eV, the lowest energy that is looked at, so no onset is given. A clear window, in which it stays under 1 just above the plasmon, is looked for only where the plasmon lies under 5 eV.", "Between 0.5 and 5 eV, a small sphere of it in water absorbs with its most prominent peak at 2.92 eV, where its cross-section for each volume is 14 μm² per μm³ and ε is −0.82 + 23i. By 5 eV that cross-section has risen further, to 60. The sphere's plasmon needs ε₁ near −3.5 and a small ε₂."]}, "run_times": {"this_property": ["r²SCAN single point with independent-particle optics (4 atoms, 10×10×10 k-mesh, 66 bands, k·p interpolation between the k-points): 25 s on 4 vCPUs (Intel Xeon)."]}}